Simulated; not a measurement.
{"formula": "ZrRhIrZn", "space_group": "F-43m", "property": "orbital make-up of the electronic states", "method": {"name": "r²SCAN, with Löwdin's projections of the states", "program": "our DFT code", "known_error": "In our tests on 61 crystals, our DFT code and VASP agreed within 0.05 eV on a centre and 1 point on a share nine times in ten, but another choice of orbitals often changes a share by 10 to 60% of itself, and typically moves a centre by 0.1 eV, or by 0.3 for an early metal's d and 0.7 for a metal's p."}, "notes": ["Our DFT code projects the states on free atoms' orbitals, made orthogonal by Löwdin's method, and our own script averages over energy, so counts and shares are approximate.", "A shell's centre is the mean energy of the middle 80% of its filled states, over all its element's atoms, and its marks are the means around their 10% and 90% points. Its count includes its share of the bonds, so a formally empty shell has one too.", "In our tests against measurement (in arXiv:1505.05245 and arXiv:2007.11150), r²SCAN put the d states of Zn and Cd 1.6 to 3.2 eV too high.", "Energies are from the Fermi level, and states are counted down to −12 eV, or −17 for Zr 4d and Zn 3d. A shell may have gaps between its marks, so its centre is a mean and needn't be a level. Weight in a distant band can pull a mark far out, and the centre too.", "Densities of states are of both spins, and are converged to about 5%, except beside narrow peaks and in dips. Those at the Fermi level are averaged over about 0.1 eV, so beside a steep edge they take in its tail.", "The rest of the states lies in shells that aren't named, such as most elements' outer s, or in no orbital, as between the atoms. Most metals' empty p shells aren't projected on, so their neighbours' counts and shares take in part of that weight.", "These states are calculated without spin–orbit coupling, which would split Ir 5d."], "values": {"filled_shells": {"Zr 4d": {"electrons_per_atom": 3.1, "centre_eV": -3.43, "lower_mark_eV": -6.0, "upper_mark_eV": -1.1}, "Rh 4d": {"electrons_per_atom": 8.4, "centre_eV": -2.99, "lower_mark_eV": -4.9, "upper_mark_eV": -1.6}, "Ir 5d": {"electrons_per_atom": 8.2, "centre_eV": -3.13, "lower_mark_eV": -5.1, "upper_mark_eV": -1.6}, "Zn 3d": {"electrons_per_atom": 10.0, "centre_eV": -7.32, "lower_mark_eV": -7.5, "upper_mark_eV": -6.7}}, "states_at_the_fermi_level_per_eV_per_atom": 0.12, "mean_states_per_eV_per_atom_in_ranges_from_the_fermi_level": {"−1.5 to 0 eV": 0.4, "−0.3 to 0 eV": 0.082, "0 to 0.3 eV": 0.37, "0 to 1.5 eV": 0.55}, "shares_at_the_fermi_level_percent": {"Zr 4d": 28, "Rh 4d": 27, "Ir 5d": 20, "Zn 3d": 1, "the rest": 25}, "states_at_the_fermi_level_per_eV_per_atom_of_its_element": {"Zr 4d": 0.14, "Rh 4d": 0.14, "Ir 5d": 0.097, "Zn 3d": 0.003}}, "structure": {"cell": {"a": 6.283}, "sites": [["Zr", "4a", 0, 0, 0], ["Rh", "4c", 0.25, 0.25, 0.25], ["Ir", "4d", 0.75, 0.75, 0.75], ["Zn", "4b", 0.5, 0.5, 0.5]], "relaxed_in": "r²SCAN", "starting_structure": "a calculated one from the Open Quantum Materials Database"}, "ground_state": {"method": "r²SCAN", "program": "our DFT code", "energy_above_hull_meV_per_atom": 0, "magnetic_order": "none"}, "notes_on_the_results": {"notes": ["Within 1.5 eV of the Fermi level the density of states, per eV and atom and averaged over about 0.1 eV, is highest (0.80) at the lower end of that range. Within 1.5 eV of the Fermi level it is lowest (0.080) at −0.15 eV."]}, "run_times": {"this_property": ["Our DFT code, r²SCAN single point with density of states (4 atoms, 10×10×10 k-mesh, 18×18×18 k-mesh for the density of states): 19 s on 4 vCPUs (AMD EPYC)."]}}